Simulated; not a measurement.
{"formula": "Eu2InSbO7", "space_group": "Imma", "property": "Bader charges", "method": {"name": "r²SCAN, with Bader's analysis of the density", "program": "our DFT code", "known_error": "In our tests on over 100 crystals, our DFT code's and VASP's mean charges of an element differed by 0.01 e in the median, and by about 0.3 e at most, in perchlorates, where our DFT code's match a calculation with all the electrons."}, "notes": ["A Bader charge is not an oxidation state: in a salt it's usually smaller, and in an alloy it also counts how the atoms share the space.", "Our own script averages the atoms' charges, and gives any maximum of the density on a bond between two like atoms of a non-metal or metalloid to those atoms.", "The values leave out spin–orbit coupling.", "The remaining notes are on the crystal's structure and ground state.", "r²SCAN puts Eu's filled 4f levels too high, which narrows the gap of a compound of divalent Eu or closes it, and its volume can be 5% too small. It also binds trivalent Eu too weakly, by about 0.6 eV for each Eu atom beyond its usual error, in our test against measurement.", "Beside the open 4f shell of trivalent Ce, Eu or Yb, the gap in r²SCAN usually opens at the 4f levels, and was 4 to 8 times too narrow in our tests on five oxides.", "r²SCAN can choose the wrong magnetic order, or give one to a crystal that really has none."], "caution": "The crystal's structure or ground state is in some doubt; see the notes after the results.", "values": {"mean_charges_e": {"Eu": 2.1, "In": 1.99, "Sb": 3.07, "O": -1.32}, "mean_basin_volumes_Å3": {"Eu": 15.2, "In": 11.8, "Sb": 9.0, "O": 13.6}}, "structure": {"cell": {"a": 7.361, "b": 7.543, "c": 10.523}, "sites": [["Eu", "4a", 0, 0, 0], ["Eu", "4c", 0.25, 0.25, 0.25], ["In", "4d", 0.25, 0.25, 0.75], ["Sb", "4b", 0, 0, 0.5], ["O", "4e", 0, 0.25, 0.1292], ["O", "4e", 0, 0.25, 0.4349], ["O", "4e", 0, 0.25, 0.8539], ["O", "16j", 0.1982, 0.0271, 0.6246]], "relaxed_in": "r²SCAN", "starting_structure": "a guess, made by putting other elements into another crystal's structure, and relaxing or resizing it with learned potentials"}, "ground_state": {"method": "r²SCAN", "program": "our DFT code", "energy_above_hull_meV_per_atom": 0, "magnetic_order": "ferromagnetic"}, "notes_on_the_results": {"notes": ["The remaining notes are on the crystal's structure and ground state.", "Its Eu has a moment of about 6 μB, which marks it as trivalent, or nearly so. The real trivalent ion has no moment in its ground state, since its orbital moment, which is left out here, cancels its spin. r²SCAN also puts its one empty majority-spin 4f level at or just above the Fermi level, which closes any real gap or makes it far too narrow."]}, "run_times": {"this_property": ["Our DFT code, r²SCAN single point with Bader charges (22 atoms, 128 k-points, spin-polarised): 1.8 min on 16 vCPUs (Intel Xeon)."]}}